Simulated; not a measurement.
{"formula": "YTiBO5", "space_group": "C2/c", "property": "orbital make-up of the electronic states", "method": {"name": "r²SCAN, with Löwdin's projections of the states", "program": "our DFT code", "known_error": "In our tests on 61 crystals, our DFT code and VASP agreed within 0.05 eV on a centre and 1 point on a share nine times in ten, but another choice of orbitals often changes a share by 10 to 60% of itself, and typically moves a centre by 0.1 eV, or by 0.3 for an early metal's d and 0.7 for a metal's p."}, "notes": ["Our DFT code projects the states on free atoms' orbitals, made orthogonal by Löwdin's method, and our own script averages over energy, so counts and shares are approximate.", "A shell's centre is the mean energy of the middle 80% of its filled states, over all its element's atoms, and its marks are the means around their 10% and 90% points. Its count includes its share of the bonds, so a formally empty shell has one too.", "What a shell has below the lowest energy that is counted, as in the 2s bands of N, O and F, is left out, so its count can be short.", "Energies are from the valence-band top, and states are counted down to −12 eV. A shell may have gaps between its marks, so its centre is a mean and needn't be a level. Weight in a distant band can pull a mark far out, and the centre too.", "The shares of the highest filled and the lowest empty state are means over any states that are degenerate with them. Those within 0.3 eV can differ, since a flatter band nearby can outweigh that state.", "The rest of the states lies in shells that aren't named, such as most elements' outer s, or in no orbital, as between the atoms. Most metals' empty p shells aren't projected on, so their neighbours' counts and shares take in part of that weight.", "The d shell of Y is wide enough to take in part of the neighbours' states, so its weight in the filled states can be too high.", "The remaining notes are on the crystal's structure and ground state.", "In a wide-gap oxide of Ti, V, Nb, Ta, Mo or W, the gap in r²SCAN is typically 0 to 15% below the measured edge of absorption, by our tests."], "values": {"filled_shells": {"Y 4d": {"electrons_per_atom": 1.1, "centre_eV": -2.66, "lower_mark_eV": -5.2, "upper_mark_eV": -0.7}, "Ti 3d": {"electrons_per_atom": 1.9, "centre_eV": -3.25, "lower_mark_eV": -5.3, "upper_mark_eV": -1.1}, "B 2p": {"electrons_per_atom": 1.0, "centre_eV": -4.64, "lower_mark_eV": -5.2, "upper_mark_eV": -3.1}, "O 2p": {"electrons_per_atom": 4.9, "centre_eV": -2.39, "lower_mark_eV": -5.3, "upper_mark_eV": -0.5}}, "shares_within_0.3_eV_of_the_valence_band_top_percent": {"O 2p": 95, "Y 4d": 2, "Ti 3d": 1, "the rest": 2}, "shares_within_0.3_eV_of_the_conduction_band_bottom_percent": {"Ti 3d": 87, "O 2p": 8, "Y 4d": 2, "B 2p": 1, "the rest": 2}, "shares_of_the_highest_filled_state_percent": {"O 2p": 96, "Y 4d": 1, "Ti 3d": 1, "the rest": 1}, "shares_of_the_lowest_empty_state_percent": {"Ti 3d": 86, "O 2p": 7, "Y 4d": 4, "the rest": 4}}, "structure": {"cell": {"a": 6.247, "b": 8.375, "c": 6.775, "beta": 112.21}, "sites": [["Y", "4e", 0, 0.3424, 0.25], ["Ti", "4a", 0, 0, 0], ["B", "4e", 0, 0.6815, 0.25], ["O", "4e", 0, 0.0827, 0.25], ["O", "8f", 0.1044, 0.2181, 0.6277], ["O", "8f", 0.1717, 0.4279, 0.909]], "relaxed_in": "r²SCAN", "starting_structure": "a calculated one from the Alexandria database"}, "ground_state": {"method": "r²SCAN", "program": "our DFT code", "energy_above_hull_meV_per_atom": 79, "magnetic_order": "none"}, "run_times": {"this_property": ["Our DFT code, r²SCAN single point with density of states (16 atoms, 144 k-points, 1,296-point k-mesh for the density of states): 25 s on 16 vCPUs (AMD EPYC)."]}}